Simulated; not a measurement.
{"formula": "Cs3CuCd2F9", "space_group": "C2/m", "property": "relaxed structure and formation energy", "method": {"name": "r²SCAN", "program": "dft", "known_error": "On oxides and halides in our tests, it missed measured formation enthalpies by 0.07 eV per atom and volumes by 1% on average. Its competing phases and elements may have used any of our builds. Put on one zero, their energies agreed within 0.13 meV per atom in nine of ten, but about one magnetic run in fifty ended in another state."}, "notes": ["A learned potential took the relaxation's first steps, and DFT finished it. No distortion of lower symmetry was looked for, except any that an order of spins or orbitals brings, so the crystal may be unstable against one.", "The hull is built from a list of measured and predicted phases of these elements, in the same method. Most of those were relaxed by a learned potential and then loosely by DFT, which in a few left the potential's cell as it was.", "In our tests the cohesive energies of 22 transition metals missed by 0.4 eV per atom on average, and a compound carries its elements' errors in proportion.", "A label such as Cs1 counts that element's sites, in the structure's order.", "The formation energy is relative to bcc Cs, fcc Cu, hcp Cd and F₂ molecules.", "Our list of phases has no other structure of this formula, so none was compared.", "Its gap is called direct or indirect in the zone of the magnetic cell, which is twice as large as the crystal's primitive cell and folds its bands.", "r²SCAN can choose the wrong magnetic order, or give one to a crystal that really has none."], "caution": "Some of these results are doubtful; see the notes after them.", "values": {"formation_energy_eV_per_atom": -2.584, "energy_above_hull_meV_per_atom": 20, "cohesive_energy_eV_per_atom": 3.65, "band_gap_eV": 1.01, "gap_is_direct": true, "least_direct_gap_eV": 1.01, "density_g_per_cm3": 5.65, "volume_Å3_per_atom": 16.82, "magnetic_order": "antiferromagnetic", "kind_of_order_is_decided_in_this_method": true, "net_moment_μB_per_formula_unit": 0.0, "dimensions_of_bonding": 3, "is_polar": false, "nearest_neighbours_Å": {"Cu–F": 1.91, "Cd–F": 2.23, "Cs–F": 3.05}, "neighbours": {"Cs1 and Cs2": "12 F at 3.05 to 3.17 Å [CsF₁₂ cuboctahedron]", "Cu": "6 F (2 at 1.91 and 4 at 2.15 Å, the nearest two 180° apart) [CuF₆ octahedron, uneven bonds]", "Cd": "6 F (3 at 2.23, 2 at 2.24 and 1 at 2.34 Å) [CdF₆ octahedron]", "F1 and F2": "2 Cd at 2.23 to 2.24 Å (180° apart) and 4 Cs at 3.08 to 3.12 Å", "F3": "1 Cu at 1.91 Å, 1 Cd at 2.34 Å (Cu–F–Cd 178°) and 4 Cs (1 at 3.11, 2 at 3.13 and 1 at 3.17 Å)", "F4": "1 Cu at 2.15 Å, 1 Cd at 2.23 Å (Cu–F–Cd 179°) and 4 Cs at 3.05 to 3.12 Å"}, "shortest_distances_of_other_pairs_Å": {"Cs–Cd": 3.72, "Cs–Cu": 3.78}, "lowest_mixture_of_other_formulas": [{"formula": "CsCdF3", "space_group": "Pm-3m", "share_of_atoms": 0.667, "formation_energy_eV_per_atom": -2.729, "structure_is_from": "the Materials Project"}, {"formula": "CsCuF3", "space_group": "I4/mcm", "share_of_atoms": 0.333, "formation_energy_eV_per_atom": -2.352, "structure_is_by_analogy": true}], "energy_above_that_mixture_meV_per_atom": 20}, "structure": {"cell": {"a": 10.644, "b": 6.24, "c": 7.599, "beta": 91.22}, "sites": [["Cs", "2a", 0, 0, 0], ["Cs", "4i", 0.3357, 0, 0.3336], ["Cu", "2c", 0, 0, 0.5], ["Cd", "4i", 0.3308, 0, 0.8228], ["F", "2b", 0, 0.5, 0], ["F", "4e", 0.25, 0.25, 0], ["F", "4i", 0.1465, 0, 0.6499], ["F", "8j", 0.0847, 0.2432, 0.3409]], "relaxed_in": "r²SCAN", "before_relaxation": {"source": "a calculated one from the Alexandria database", "space_group": "P-3m1", "cell": {"a": 6.287, "c": 7.715}, "sites": [["Cs", "1a", 0, 0, 0], ["Cs", "2d", "1/3", "2/3", 0.3336], ["Cu", "1b", 0, 0, 0.5], ["Cd", "2d", "1/3", "2/3", 0.822], ["F", "3e", 0.5, 0, 0], ["F", "6i", 0.1583, 0.8417, 0.6554]]}}, "notes_on_the_results": {"notes": ["The crystal's relaxation began in space group P-3m1 with 15 atoms in the primitive cell, and didn't keep that symmetry.", "Through its 6 F, Cu shares corners with 6 Cd. Through its 6 F, Cd shares corners with 3 Cu and 3 Cd (Cd–F–Cd 180°). That count leaves out Cs.", "Without a U, the gap in r²SCAN of a compound with moments on an open d shell can be several times too narrow."]}, "run_times": {"relaxation_and_ground_state": ["The learned potential PET-MAD, first guess at the structure, which DFT may not use (15 atoms): 7 s on 4 vCPUs (AMD EPYC).", "r²SCAN single point, 7 runs (15 atoms): from 9 s (100 k-points, light settings) to 18 s (4×4×4 k-mesh, spin-polarised, light settings) on 4 vCPUs (Intel Xeon), summing to 1.7 min.", "r²SCAN single point, 8 runs (spin-polarised): from 8 s (30 atoms, 50 k-points, light settings) to 34 s (30 atoms, 72 k-points) on 16 vCPUs (Intel Xeon), summing to 2.7 min.", "r²SCAN relaxation, 3 runs (spin-polarised): from 11 s (15 atoms, 144 k-points, 4 steps) to 25 s (30 atoms, 45 k-points, 7 steps) on 16 vCPUs (Intel Xeon), summing to 56 s.", "r²SCAN single point with band energies, 2 runs (30 atoms, 72 k-points, spin-polarised): 26 s (bands at 21 k-points) and 48 s (bands at 65 k-points) on 16 vCPUs (Intel Xeon).", "Together these used 85 vCPU-minutes."]}}